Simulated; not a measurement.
{"formula": "TiSi", "space_group": "Pnma", "property": "relaxed structure and ground state", "method": {"name": "r²SCAN", "program": "dft", "in_general": "The crystal is relaxed with density functional theory in a plane-wave PAW code, using r²SCAN, a meta-GGA functional, with spin. DFT starts from a learned potential's guess (PET-MAD or PET-OMat) where that lies near the starting structure, and from the starting structure too where the guess goes far. A few collinear magnetic orders are tried wherever a moment survives, and the relaxation keeps the starting symmetry unless such an order lowers it. All this is at 0 K, for perfectly ordered crystals, without zero-point energy, spin–orbit coupling, a Hubbard U or long-range dispersion forces."}, "structure": {"cell": {"a": 6.508, "b": 3.631, "c": 4.99}, "sites": [["Ti", "4c", 0.1759, 0.25, 0.1284], ["Si", "4c", 0.044, 0.25, 0.6448]], "relaxed_in": "r²SCAN", "starting_structure": "a calculated one from the Materials Project", "before_relaxation": {"space_group": "Pnma", "cell": {"a": 6.512, "b": 3.632, "c": 4.993}, "sites": [["Ti", "4c", 0.1757, 0.25, 0.1282], ["Si", "4c", 0.0439, 0.25, 0.6446]]}}, "values": {"volume_Å3_per_atom": 14.74, "density_g_per_cm3": 4.28, "formation_energy_eV_per_atom": -0.796, "cohesive_energy_eV_per_atom": 5.47, "band_gap_eV": 0.0, "magnetic_order": "none"}, "notes_on_the_results": {"notes": ["Relaxed TiSi: space group Pnma, 8 atoms in the primitive cell, 14.74 Å³ per atom, 4.28 g/cm³", "Neighbours: Ti has 7 Si at 2.56 to 2.76 Å and 8 Ti (2 at 3.19, 4 at 3.23 and 2 at 3.47 Å). Si has 2 Si at 2.39 Å and 7 Ti at 2.56 to 2.76 Å.", "Formation energy: −0.796 eV per atom, from ω-Ti (space group P6/mmm, lower in r²SCAN than its usual form) and Si (space group Fd-3m).", "Cohesive energy: 5.47 eV per atom, from free atoms. The elements' own are Ti 4.68, Si 4.67. The calculated values leave out spin–orbit coupling, which lowers the cohesive energy of this crystal by 0.03 eV per atom, to 5.44. That estimate has only the changes in the elements' own cohesive energies.", "Magnetism: no moments. No lower state came from starting with parallel spins.", "Band gap (r²SCAN): none, as the valence and conduction bands overlap, by at least 0.43 eV. The density of states at the Fermi level, averaged over about 0.1 eV, is 0.24 per eV per atom."]}, "run_times": {"this_calculation": ["r²SCAN single point, 5 runs (8 atoms): from 9 s (80 k-points, spin-polarised) to 12 s (700 k-points) on 4 vCPUs (Intel Xeon), summing to 50 s.", "r²SCAN relaxation, 2 runs (8 atoms): 14 s (320 k-points, 6 steps) and 27 s (700 k-points, 4 steps) on 4 vCPUs (Intel Xeon 6975P-C).", "r²SCAN single point with band energies, 4 runs (8 atoms, 360 k-points): from 10 s (bands at 40 k-points) to 26 s (bands at 970 k-points) on 4 vCPUs, summing to 72 s.", "Together these used 11 vCPU-minutes."]}}